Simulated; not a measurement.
{"subject": "Diffusion of one Rh adatom at a B step (with a triangular microfacet), with Ge in every second site of its edge, of Rh(111)", "series": ["Rh adatoms at a B step (with a triangular microfacet) of Rh(111), with a solute in its edge, in which the solute changes"], "substrate": "The cell has Rh₉₄Ge₂ and one adatom, in 10.69 × 12.54 Å at 90°, and is 24.7 Å high. It was cut from the fcc crystal (a = 3.780 Å in PBEsol), with close-packed rows along x, and its lowest 48 atoms are held. The slab is the vicinal (3 3 2) face, whose straight steps have no kinks and lie only five or six rows apart. The added element's arrangement is a chosen model, and wasn't compared with others, such as mixed, clustered or misfitted ones. The clean slab was relaxed in each semilocal method, also from one random shake, which found nothing lower by over 0.02 eV. No other reconstruction was tried, whatever the real face does.", "method": {"PBEsol": "Plane-wave PAW in the DFT code, with a cutoff of 420 eV (the middle of a smooth one), 3 × 3 k-points centred on Γ, Gaussian smearing of 0.15 eV extrapolated to zero, and a dipole correction. Spin is collinear, with a free moment. Each site and saddle is converged to 0.03 eV/Å on DFT's own forces, and each saddle's DFT curvature along its path is negative or nearly zero, unless a doubt says otherwise. Forces had an SCF tolerance of 1e-6 eV an atom, which is looser than the default. Each energy had the default, and the program's search for lower electronic states. In a magnetic slab that search keeps the order of the slab's moments.", "r²SCAN+rVV10": "Converged in the same way at its own lattice constant (+0.2%), with a cutoff of 450 eV. Its points began at PBEsol's, and it had no search of its own for other sites or paths.", "RPBE": "Converged in the same way at its own lattice constant (+1.9%), with a cutoff of 420 eV. Its points began at PBEsol's, and it had no search of its own for other sites or paths.", "search": "The learned potential PET-MAD-S v1.6.0, corrected to this case's 42 PBEsol points, proposed the structures. From 21 unlike places it found 8 sites and traced 7 paths between sites, and 3 exchanges with one surface atom, of which DFT followed the lowest if it came within about 0.6 eV of the hops. Every energy here is DFT's, but which sites a saddle joins, and the stability of each point in other directions, rest on that corrected potential.", "left_out": "The energies have no zero-point or thermal part, and no spin–orbit coupling. The cell is neutral, and the surface has no defects but those named."}, "known_errors": ["Against 5 measured barriers along steps, r²SCAN+rVV10's median error is 35% (0.27 eV), and against 10 measured Ehrlich–Schwoebel barriers it is 0.15 eV (120% of their mean size), with 0.68 eV the worst. PBEsol's are 39% and 136%, and RPBE's 30% and 98%. Always guessing the median measured value would err by 18% and 0.05 eV (44%), so both miss our marks. It was noticed afterwards that one measured descent probably counts from a trap at the step's brink. Counted so, r²SCAN+rVV10's median error falls to 0.10 eV (85%), which still misses. Real steps have kinks, at which descent can be easier. On flat faces, mostly of metals, r²SCAN+rVV10's barriers have a median error of 26% against 87 measurements, which misses our mark of 20%.", "Against 26 measured adsorption energies of metal atoms, nearly all on metals, r²SCAN+rVV10's median error is 26% (0.53 eV; always guessing the measured median gives 15%), and it binds too strongly in 21. That misses our mark of 10%.", "A harder search from other starts, begun on another potential, was made for 7 random cases of this sort (1 slower one had not ended, and may do worse). It changed none of 27 barriers by over 0.03 eV, and 1 more had a value in only one of the searches. Rearranged structures are only met by chance, and it met one over 0.1 eV below the usual search's lowest in none of those cases.", "In 4 random cases at steps, one more layer with a finer k-mesh and more vacuum changed barriers by a mean of 0.02 eV (4% of their mean size) and at most 0.05 eV, and adsorption energies by a mean of 0.01 eV (1% or less of their mean size) and at most 0.01 eV. It changed one case's Ehrlich–Schwoebel barriers by more, from +0.09 to -0.06 eV by a hop, and from -0.07 to -0.16 by exchange. Wider terraces weren't tried. "], "meanings": "An adsorption energy is from the clean slab and the free atom, and is negative where the atom binds. The terrace's hop runs along the step, between the first and second rows behind the edge's own. A barrier for descending counts from the lowest site at the brink, or from the terrace's if the brink has none. An Ehrlich–Schwoebel barrier is the descent's saddle less that of the terrace's hop. In an exchange the adatom takes the place of an atom of the edge, and pushes it out to the step's foot. Exchange on the terrace and along the foot isn't covered, though on some (100) faces it is the terrace's easier move.", "doubts": ["Some of these results are doubtful; see the notes after them."], "energies_eV": {"barrier for hopping on the terrace": {"PBEsol": 0.194, "r²SCAN+rVV10": 0.192, "RPBE": 0.172}, "barrier for hopping along the step's foot": {"PBEsol": 0.76, "r²SCAN+rVV10": 0.735, "RPBE": 0.692}, "barrier for descending by a hop": {"PBEsol": 0.61, "r²SCAN+rVV10": 0.537, "RPBE": 0.445}, "Ehrlich–Schwoebel barrier, by a hop": {"PBEsol": 0.211, "r²SCAN+rVV10": 0.246, "RPBE": 0.086}, "barrier for descending by exchange": {"PBEsol": 0.043, "r²SCAN+rVV10": 0.051, "RPBE": 0.084}, "Ehrlich–Schwoebel barrier, by exchange": {"PBEsol": -0.356, "r²SCAN+rVV10": -0.24, "RPBE": -0.276}, "energy at the step's foot, from the terrace": {"PBEsol": -0.986, "r²SCAN+rVV10": -0.881, "RPBE": -0.773}, "adsorption energy at the step's foot": {"PBEsol": -5.891, "r²SCAN+rVV10": -5.042, "RPBE": -4.386}, "adsorption energy in the rearranged structure": {"PBEsol": -6.537}}, "agreement_between_methods": ["The barrier for hopping along the step's foot spans 0.068 eV among these 3 methods, or 9% of their mean size.", "The adsorption energy at the step's foot spans 1.505 eV among these 3 methods, or 29% of their mean size.", "Of descent by a hop and descent by exchange, descent by exchange is lower in PBEsol, r²SCAN+rVV10 and RPBE.", "They agree on the sign of each energy that more than one of them gives."], "rates_per_second": {"about": "At 25, 100, 250 and 400 °C, for crossing one copy of that saddle from the site that its barrier counts from, by transition-state theory with no tunnelling or recrossing. Every method takes PBEsol's prefactors, which treat the adatom alone, on a held slab, as a quantum harmonic oscillator. The prefactors haven't been checked against measurements, and an error of 0.1 eV in a barrier changes a rate 49-fold at 25 °C and 5.6-fold at 400 °C.", "hopping on the terrace": {"prefactor": "2.1e12, 2.1e12, 2.1e12, 2.1e12 (from vibrations of 2.6, 2.9 and 5.8 THz at the site, and 3.5 and 5.9 THz across the saddle)", "note": "The barrier is under 3 kT from 400 °C in RPBE. The motion is then no longer by separate hops, and the rate is only a scale.", "PBEsol": "1.1e9, 5.0e9, 2.8e10, 7.4e10", "r²SCAN+rVV10": "1.2e9, 5.4e9, 3.0e10, 7.7e10", "RPBE": "2.6e9, 1.0e10, 4.6e10, 1.1e11", "fastest_over_slowest": "2.4, 2, 1.6, 1.5"}, "hopping along the step's foot": {"prefactor": "2.1e12, 2.1e12, 2.1e12, 2.1e12 (from vibrations of 2.4, 3.7 and 5.5 THz at the site, and 4.7 and 5.2 THz across the saddle)", "PBEsol": "2.9e-1, 1.1e2, 9.8e4, 4.2e6", "r²SCAN+rVV10": "7.8e-1, 2.4e2, 1.7e5, 6.5e6", "RPBE": "4.1e0, 9.3e2, 4.4e5, 1.4e7", "fastest_over_slowest": "14, 8.3, 4.5, 3.2"}, "descending by a hop": {"prefactor": "2.1e12, 2.1e12, 2.1e12, 2.1e12 (from vibrations of 2.7, 3.8 and 5.9 THz at the site, and 4.9 and 5.8 THz across the saddle)", "PBEsol": "1.0e2, 1.2e4, 2.8e6, 5.7e7", "r²SCAN+rVV10": "1.8e3, 1.2e5, 1.4e7, 2.0e8", "RPBE": "6.3e4, 2.0e6, 1.1e8, 9.8e8", "fastest_over_slowest": "6.2e2, 1.7e2, 39, 17"}, "descending by exchange": {"prefactor": "2.1e12, 2.1e12, 2.1e12, 2.1e12 (assumed to be that for hopping on the terrace, so these rates may be tenfold off or more)", "note": "The barrier is under 3 kT from 25 °C in PBEsol and r²SCAN+rVV10, and from 100 °C in RPBE. The motion is then no longer by separate hops, and the rate is only a scale.", "PBEsol": "4.0e11, 5.5e11, 8.1e11, 1.0e12", "r²SCAN+rVV10": "2.9e11, 4.3e11, 6.8e11, 8.7e11", "RPBE": "8.0e10, 1.5e11, 3.3e11, 4.9e11", "fastest_over_slowest": "4.9, 3.6, 2.5, 2"}}, "sites_and_saddles_in_PBEsol": {"terrace site": {"nearest_neighbours_A": "1 Rh at 2.43, 1 Rh at 2.44, 1 Rh at 2.47", "distance_beyond_the_edge's_row_A": -3.86, "height_over_the_edge's_row_A": 1.88, "most_displaced_atom_of_the_slab": "Rh, by 0.09 Å", "adatom's_Bader_charge_e": 0.01, "adatom's_Hirshfeld_moment_muB": 0.0, "change_in_the_work_function_eV": -0.31, "atoms_around_the_adatom_A": "Rh 0.00 0.00 0.00; Rh -1.42 -0.40 -1.94; Rh 1.41 -0.43 -1.94; Rh 0.00 1.95 -1.52; Rh -0.01 -2.65 -2.34; Rh 2.65 1.87 -1.56; Rh -2.71 1.86 -1.56; Rh -0.01 0.76 -3.94"}, "saddle on the terrace": {"energy_over_the_terrace_site_eV": 0.194, "nearest_neighbours_A": "1 Rh at 2.38, 1 Rh at 2.39", "distance_beyond_the_edge's_row_A": -3.42, "height_over_the_edge's_row_A": 1.91, "most_displaced_atom_of_the_slab": "Rh, by 0.14 Å", "adatom's_Bader_charge_e": 0.0, "adatom's_Hirshfeld_moment_muB": 0.0, "change_in_the_work_function_eV": -0.31, "adatom's_rough_share_of_the_motion_along_the_path": 0.95, "atoms_around_the_adatom_A": "Rh 0.00 0.00 0.00; Rh -0.71 -0.87 -2.10; Rh 0.74 1.57 -1.64; Rh -1.95 1.40 -1.61; Rh 2.00 -0.80 -2.00; Ge -0.66 3.70 -1.34; Rh -3.33 -0.82 -2.06; Rh 0.70 -3.08 -2.46; Rh 3.37 1.45 -1.68; Rh 0.71 0.33 -4.05"}, "site at the brink": {"energy_over_the_terrace_site_eV": -0.206, "nearest_neighbours_A": "1 Ge at 2.29, 2 Rh at 2.47", "distance_beyond_the_edge's_row_A": -1.09, "height_over_the_edge's_row_A": 1.65, "most_displaced_atom_of_the_slab": "Ge, by 0.41 Å", "adatom's_Bader_charge_e": -0.16, "adatom's_Hirshfeld_moment_muB": 0.0, "change_in_the_work_function_eV": -0.27, "atoms_around_the_adatom_A": "Rh 0.00 0.00 0.00; Ge 0.00 1.71 -1.53; Rh 1.41 -0.93 -1.79; Rh -1.42 -0.93 -1.79; Rh 2.68 1.35 -1.42; Rh -2.68 1.35 -1.42; Rh 0.00 0.28 -3.74; Rh 0.00 -3.14 -2.21"}, "saddle of the descent by a hop": {"energy_over_the_terrace_site_eV": 0.404, "nearest_neighbours_A": "1 Ge at 2.27, 1 Rh at 2.33", "distance_beyond_the_edge's_row_A": 0.81, "height_over_the_edge's_row_A": 1.36, "most_displaced_atom_of_the_slab": "Ge, by 0.29 Å", "adatom's_Bader_charge_e": -0.13, "adatom's_Hirshfeld_moment_muB": 0.0, "change_in_the_work_function_eV": -0.28, "adatom's_rough_share_of_the_motion_along_the_path": 0.95, "atoms_around_the_adatom_A": "Rh 0.00 0.00 0.00; Ge 1.55 -0.62 -1.53; Rh -1.68 -0.58 -1.50; Rh -0.09 -2.75 -1.82; Rh -0.08 0.66 -3.31; Rh 2.65 -2.85 -1.86; Rh 4.04 -0.56 -1.48; Rh 2.62 0.68 -3.39; Rh 1.26 -1.64 -3.83"}, "saddle of the descent by exchange": {"energy_over_the_terrace_site_eV": -0.162, "nearest_neighbours_A": "1 Ge at 2.28, 2 Rh at 2.46", "distance_beyond_the_edge's_row_A": -0.86, "height_over_the_edge's_row_A": 1.44, "most_displaced_atom_of_the_slab": "Ge, by 0.87 Å", "adatom's_Bader_charge_e": -0.18, "adatom's_Hirshfeld_moment_muB": 0.0, "change_in_the_work_function_eV": -0.17, "adatom's_rough_share_of_the_motion_along_the_path": 0.31, "atoms_around_the_adatom_A": "Rh 0.00 0.00 0.00; Ge 0.00 1.90 -1.27; Rh -1.40 -1.19 -1.64; Rh 1.40 -1.19 -1.64; Rh -2.63 1.08 -1.25; Rh 2.63 1.08 -1.25; Rh 0.00 0.01 -3.58; Rh 0.00 -3.41 -2.04; Rh -1.38 2.32 -3.21; Rh 1.38 2.32 -3.21"}, "site at the step's foot": {"energy_over_the_terrace_site_eV": -0.986, "nearest_neighbours_A": "1 Ge at 2.39, 1 Rh at 2.48, 1 Rh at 2.58, 1 Rh at 2.60, 1 Rh at 2.93", "distance_beyond_the_edge's_row_A": 1.99, "height_over_the_edge's_row_A": -0.02, "most_displaced_atom_of_the_slab": "Ge, by 0.22 Å", "adatom's_Bader_charge_e": -0.12, "adatom's_Hirshfeld_moment_muB": 0.0, "change_in_the_work_function_eV": -0.07, "atoms_around_the_adatom_A": "Rh 0.00 0.00 0.00; Ge 1.16 -2.07 -0.27; Rh -0.38 -0.76 -2.33; Rh -1.73 -1.88 -0.35; Rh 0.98 1.53 -1.86; Rh -1.68 1.52 -1.85; Rh 2.33 -0.74 -2.22; Rh -3.06 -0.72 -2.25; Rh -0.36 3.81 -1.49; Rh 0.99 -3.03 -2.68"}, "saddle along the step's foot": {"energy_over_the_terrace_site_eV": -0.227, "nearest_neighbours_A": "1 Rh at 2.36, 1 Rh at 2.40, 2 Rh at 2.75", "distance_beyond_the_edge's_row_A": 2.3, "height_over_the_edge's_row_A": -0.07, "most_displaced_atom_of_the_slab": "Rh, by 0.11 Å", "adatom's_Bader_charge_e": 0.03, "adatom's_Hirshfeld_moment_muB": 0.0, "change_in_the_work_function_eV": -0.12, "adatom's_rough_share_of_the_motion_along_the_path": 0.97, "atoms_around_the_adatom_A": "Rh 0.00 0.00 0.00; Rh 0.00 1.31 -1.96; Rh 0.00 -2.39 -0.30; Rh -1.34 -1.05 -2.16; Rh 1.34 -1.05 -2.16; Rh 2.67 1.23 -1.89; Rh -2.67 1.23 -1.89; Ge 2.69 -2.35 -0.36; Ge -2.69 -2.35 -0.36; Rh 1.35 3.50 -1.50; Rh -1.35 3.50 -1.50"}, "rearranged structure": {"energy_over_the_terrace_site_eV": -1.633, "nearest_neighbours_A": "1 Ge at 2.58, 1 Rh at 2.59, 2 Rh at 2.63, 2 Rh at 2.66, 2 Rh at 2.69", "distance_beyond_the_edge's_row_A": 0.01, "height_over_the_edge's_row_A": -0.02, "most_displaced_atom_of_the_slab": "Ge, by 2.65 Å, with its neighbours 1 Rh at 2.44, 1 Rh at 2.53, 1 Rh at 2.54, 1 Rh at 2.57, 1 Rh at 2.58 Å", "adatom's_Bader_charge_e": -0.1, "adatom's_Hirshfeld_moment_muB": 0.0, "change_in_the_work_function_eV": 0.03, "atoms_around_the_adatom_A": "Rh 0.00 0.00 0.00; Ge 1.35 2.19 0.24; Rh 0.00 -1.09 -2.35; Rh -1.37 1.22 -1.88; Rh 1.35 -2.23 -0.36; Rh -1.34 -2.26 -0.37; Rh 1.35 1.17 -1.97; Rh -2.69 -0.03 0.00; Rh 2.69 0.00 0.02; Rh -2.67 -1.09 -2.34; Rh 2.68 -1.09 -2.34; Rh 0.00 3.47 -1.48"}}, "clean_surface": {"work_function_eV": {"PBEsol": 5.06, "r²SCAN+rVV10": 5.02, "RPBE": 4.77}, "largest_Hirshfeld_moment_of_an_atom_muB": {"PBEsol": 0.0, "r²SCAN+rVV10": 0.77, "RPBE": 0.0}}, "free_atom": {"moment_muB": {"PBEsol": 3.0, "r²SCAN+rVV10": 3.0, "RPBE": 3.0}}, "notes_on_the_results": {"doubts": ["The search met a structure in which the atom has gone beneath the surface, or displaced or reacted with its atoms, and which is 0.65 eV lower in PBEsol. So any barriers are those of a metastable adatom. In PBEsol that structure is the exchange's end.", "The clean slab is magnetic in r²SCAN+rVV10 (up to 0.77 μB on an atom), but not in PBEsol and RPBE. That magnetism may be an error of the functional, which its values then carry."]}, "run_times": ["r²SCAN+rVV10 relaxation of a bulk metal in the DFT code (1 atoms): 9 s on 8 vCPUs (AMD EPYC).", "r²SCAN+rVV10 relaxation of a clean slab (96 atoms): 6,380 s on 16 vCPUs (Intel Xeon).", "PBEsol relaxation of a bulk metal in the DFT code (1 atoms): 8 s on 8 vCPUs (AMD EPYC).", "PBEsol relaxation of a clean slab, 2 runs (96 atoms): 153 to 1,173 s each on 16 vCPUs (AMD EPYC, Intel Xeon).", "search for sites and paths on the learned potential PET-MAD-S v1.6.0 (97 atoms): 582 s on 8 vCPUs (AMD EPYC).", "PBEsol single points that steer the search in the DFT code, 10 runs (97 atoms): 116 to 543 s each on 16 vCPUs (AMD EPYC, Intel Xeon).", "search for sites and paths on the learned potential PET-MAD-S v1.6.0, corrected to the DFT points so far, 4 runs (97 atoms): 422 to 780 s each on 8 vCPUs (AMD EPYC, Intel Xeon).", "PBEsol points that settle a minimum, and its search for lower states, in the DFT code, 4 runs (97 atoms): 531 to 2,370 s each on 16 vCPUs (AMD EPYC, Intel Xeon).", "PBEsol points that settle a saddle, and its search for lower states, in the DFT code, 5 runs (97 atoms): 668 to 1,429 s each on 16 vCPUs (AMD EPYC, Intel Xeon).", "PBEsol single point of a clean slab, with the search for lower states, in the DFT code (96 atoms): 647 s on 16 vCPUs (AMD EPYC).", "PBEsol states of a free atom in the DFT code (1 atoms): 15 s on 8 vCPUs (AMD EPYC).", "PBEsol single points for the adatom's vibrations in the DFT code, 6 runs (97 atoms): 225 to 900 s each on 16 vCPUs (AMD EPYC, Intel Xeon).", "r²SCAN+rVV10 single point of a clean slab, with the search for lower states, in the DFT code (96 atoms): 3,115 s on 16 vCPUs (Intel Xeon).", "r²SCAN+rVV10 states of a free atom in the DFT code (1 atoms): 35 s on 8 vCPUs (AMD EPYC).", "r²SCAN+rVV10 points that settle a minimum, and its search for lower states, in the DFT code, 3 runs (97 atoms): 933 to 2,125 s each on 32 vCPUs (AMD EPYC).", "r²SCAN+rVV10 points that settle a saddle, and its search for lower states, in the DFT code, 5 runs (97 atoms): 978 to 2,641 s each on 32 vCPUs (AMD EPYC, Intel Xeon).", "RPBE relaxation of a bulk metal in the DFT code (1 atoms): 8 s on 8 vCPUs (AMD EPYC).", "RPBE relaxation of a clean slab, 2 runs (96 atoms): 190 to 2,549 s each on 16 vCPUs (AMD EPYC, Intel Xeon).", "RPBE single point of a clean slab, with the search for lower states, in the DFT code (96 atoms): 1,998 s on 16 vCPUs (Intel Xeon).", "RPBE states of a free atom in the DFT code (1 atoms): 13 s on 8 vCPUs (AMD EPYC).", "RPBE points that settle a minimum, and its search for lower states, in the DFT code, 3 runs (97 atoms): 871 to 3,146 s each on 16 vCPUs (Intel Xeon, Intel Xeon 6975P-C).", "RPBE points that settle a saddle, and its search for lower states, in the DFT code, 5 runs (97 atoms): 659 to 1,346 s each on 16 vCPUs (AMD EPYC, Intel Xeon, Intel Xeon 6975P-C)."]}